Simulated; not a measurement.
{"film": "amorphous In–Ga–Zn oxide (In:Ga:Zn = 5:1:3)", "defect": "an added water molecule", "series": "Water molecules in amorphous In–Ga–Zn oxide (In:Ga:Zn = 5:1:3), from site to site", "method": "Plane-wave PAW DFT in our DFT code, at the one k-point (¼, ¼, ¼) and at the film's own fixed lattice. r²SCAN found the structures, with the middle of a smooth cutoff at 330 eV in the searches and then at 540 eV. HSE06, DD-PBE0 and HISS are single points at those structures, at 510 eV. DD-PBE0 has 1/ε∞ = 0.255 of exact exchange, by the film's calculated ε∞, and HISS is a double range-separated hybrid. An even number of electrons was relaxed without spin, and then tested for a lower magnetic state in r²SCAN, but not in the hybrids. \"HSE06, relaxed\" is no single point, but has each structure converged again in HSE06. At each charge DFT relaxed starting structures about the site. Where a first round of those gave a form of the wanted sort, with an even number of electrons, a learned potential proposed more. The lowest form of that sort was taken, which needn't be the lowest in the cell. Where hops were searched, it then settled, step by step, into any lower minimum that it reaches with its charge kept, either over less than 0.2 eV or, if that minimum is no hop away, by a way no higher than its lowest hop. The film wasn't annealed about it. Only the neutral molecule was searched, whole or split into two hydroxyls. For those, each H in turn was also tried on every O within 6 Å of the chosen one, so they needn't be neighbours. The first starts lay within about 3.5 Å of the chosen O, and were followed wherever they relaxed to. No dispersion correction was added, which would lower a molecule's energy in the film. Its turning and rattling are treated as harmonic vibrations, which is crude in a wide void. A formation energy counts from the free molecule at rest. The edges are from a 2×2×2 mesh through Γ. Electrons that spread over more than a quarter of the atoms are the band's, and give no value. Atoms' charges and spins, lengths and harmonic wavenumbers are r²SCAN's, the last with all but the defect's own atoms held. A free energy adds the ideal gases, those atoms' modes and an O₂'s spin states, less the chosen O's three modes for each O of the film that those atoms include or replace, and no other change in the film's vibrations or edges. To see whether the glass itself had relaxed, each of r²SCAN's forms was undone and relaxed, which can miss a gain. A form one hop away wasn't, and may include one. It's the end of a hop that was recorded, and others may end lower. In, Ga and Zn count as bonded to O, F or N within 2.65, 2.35 and 2.5 Å, and to Cl within 0.35 more. Two anions are bonded within 2.1 Å, or 2.3 with Cl. A metal's count of O leaves out an added O₂. Its bond to O is broken or made if it passes that length by 0.15 Å on both sides. Coordinates are in Å from the middle of the defect's anions, or from the O that has most of a lone hole, as are a form's distances to the chosen site and to other forms. The film's change leaves out any atom that is added or taken out, with its bonds.", "film's_making": "The film is modelled by 6 cubic, periodic and stoichiometric cells of 168 atoms, with no surface and no hydrogen of their own. A learned potential cooled each from a melt, at 10 K/ps from 1,900 to 700 K, at no pressure. 2 more of this film's cells were dropped for beginning to crystallise. r²SCAN relaxed the cells to zero pressure, though a cube keeps a shear stress of about 1 GPa, and aged them: it put a vacancy (neutral, and +2) or a proton at each O, or a hydride beside each metal atom, relaxed, undid that and relaxed again, and kept any form that was over 0.04 eV lower with no O–O or metal–metal bond. A wider search can still find lower ones. A sputtered or ALD film isn't made so, and its structure may differ.", "known_errors": "At 30 sites of ten such defects in three compositions, r²SCAN's search was repeated with up to twice the starts and other random shakes. Of their 55 forms, 51 kept their energy within 0.05 eV. The other four differed by 0.3 to 0.5 eV (20 to 35% of r²SCAN's mean gap), two each way, so a search can miss a lower form. In cells four times as large, relaxed again in r²SCAN at the lower cutoff and with no new search, 55 formation energies moved by 0.13 eV, and 39 levels by 0.12 (root mean squares; both about 9% of that gap). Those of charged added O, of two holes and of two trapped electrons moved by up to 0.5. At the same structures, 16 r²SCAN levels differed in VASP by 0.04 eV, and 47 formation energies by 0.08 (root mean squares; 3 and 6% of that gap).", "lab_check": "No energy or level of this defect in an amorphous film was compared with a measurement, so those and their trends with composition are unchecked. In crystals, the enthalpies of making Zn(OH)₂, GaOOH and In(OH)₃ from their metals' oxides and water vapour were compared with measured ones, at 298 K and with r²SCAN's harmonic modes. HSE06's were 20% off (0.14 eV for each H₂O; a root mean square), within our bar of 0.2 eV, DD-PBE0's 19%, HISS's 18% and r²SCAN's 6%. HSE06's changes between metals were off by 97% of the measured changes (0.2 eV), which misses our bar of 50%, mostly as it binds GaOOH's water too weakly. The other hybrids' were about as far off, and r²SCAN's by 25%.", "cell": {"atoms": "In40 Ga8 Zn24 O96", "side_Å": 12.97, "film's_density_g/cm³": 6.31}, "site": "cell 2, site 94, an O that was chosen beside its cell's widest void", "cell's_gap_eV": {"r²SCAN": 1.18, "HSE06": 2.23, "DD-PBE0": 2.97, "HISS": 3.12, "HSE06, relaxed": 2.28}, "charges": [{"charge": "0", "starting_structures": "180", "it_is": "two hydroxyls", "its_anions": [{"atom": "O", "its_metals_(and_how_many_O_each_has)": "In at 2.09 Å (6 O), In at 2.21 Å (6 O)", "Bader_charge_e": -1.3}, {"atom": "O", "its_metals_(and_how_many_O_each_has)": "Zn at 2.06 Å (4 O), In at 2.16 Å (6 O), In at 2.45 Å (6 O)", "Bader_charge_e": -1.25}], "hydrogen": [{"nearest_O_Å": 0.97, "next_O_Å": 2.16, "between_those_O_Å": 2.95, "nearest_O's_metals": "Zn at 2.06 Å (4 O), In at 2.16 Å (6 O), In at 2.45 Å (6 O)", "other_H_Å": 2.066, "Bader_charge_e": 0.58}, {"nearest_O_Å": 1.02, "next_O_Å": 1.57, "between_those_O_Å": 2.59, "nearest_O's_metals": "In at 2.09 Å (6 O), In at 2.21 Å (6 O)", "other_H_Å": 2.066, "Bader_charge_e": 0.62}], "from_the_chosen_site_Å": 1.58, "film's_change": {"furthest_move": "In by 1.40 Å", "move_over_0.5_Å": "2 In, 4 Zn and 7 O", "bonds_broken": "5 In–O and 5 Zn–O", "bonds_made": "5 In–O and 3 Zn–O"}, "its_own_atoms'_wavenumbers_cm⁻¹": [3673, 2651, 1292, 1066, 873, 726, 492, 436, 343, 341, 293, 220], "formation_energy_eV": {"r²SCAN": -1.44, "HSE06": -1.2, "DD-PBE0": -1.22, "HISS": -1.35, "HSE06, relaxed": -1.18}, "to_add_for_a_free_energy_eV": {"against": "0.01 bar of H₂O"}, "lowest_form_of_the_other_sort": {"it_is": "a whole molecule", "its_anions": [{"atom": "O", "its_metals_(and_how_many_O_each_has)": "Zn at 2.05 Å (5 O)", "Bader_charge_e": -1.3}], "hydrogen": [{"nearest_O_Å": 1.001, "next_O_Å": 1.58, "between_those_O_Å": 2.57, "nearest_O's_metals": "Zn at 2.05 Å (5 O)", "other_H_Å": 1.551, "Bader_charge_e": 0.61}, {"nearest_O_Å": 1.019, "next_O_Å": 1.53, "between_those_O_Å": 2.54, "nearest_O's_metals": "Zn at 2.05 Å (5 O)", "other_H_Å": 1.551, "Bader_charge_e": 0.63}], "from_the_chosen_site_Å": 2.47, "film's_change": {"furthest_move": "O by 0.55 Å", "move_over_0.5_Å": "1 O", "bonds_broken": "1 Zn–O", "bonds_made": "1 In–O"}, "its_own_atoms'_wavenumbers_cm⁻¹": [2965, 2669, 1711, 1017, 941, 872, 384, 303, 204], "formation_energy_eV": {"r²SCAN": -0.41, "HSE06": -0.08, "DD-PBE0": -0.1, "HISS": -0.14, "HSE06, relaxed": -0.08}, "to_add_for_a_free_energy_eV": {"against": "0.01 bar of H₂O", "100 °C": 0.84}}}], "two_hydroxyls_over_the_whole_molecule_eV": {"r²SCAN": -1.03, "HSE06": -1.12, "DD-PBE0": -1.12, "HISS": -1.22, "HSE06, relaxed": -1.1}, "notes": ["At charge 0, the film doesn't go back once the defect is undone, but in r²SCAN stays 0.21 eV over where it began."], "note_on_the_runs": "A run of rough relaxations has up to four, with the time of all and the steps of the longest.", "run_times": ["rough r²SCAN relaxations of a search, in our DFT code, 50 runs (168 to 171 atoms): 111 to 1,530 s each on 4 vCPUs (AMD EPYC, Intel Xeon).", "relaxations with a learned potential, and not DFT (171 atoms): 7 s on one shared H100.", "r²SCAN relaxation and single point, in our DFT code, 5 runs (168 to 171 atoms): 196 to 388 s each on 8 vCPUs (AMD EPYC, AMD EPYC 9755, Intel Xeon).", "single points in HSE06, DD-PBE0, HISS, with the search for lower states, in our DFT code, 2 runs (171 atoms): 39 to 43 s each on one H100.", "HSE06 relaxation and single point, in our DFT code, 2 runs (171 atoms): 24 to 27 s each on one H100.", "r²SCAN force constants by finite differences, in our DFT code, 3 runs (168 to 171 atoms): 277 to 680 s each on 8 vCPUs (AMD EPYC, Intel Xeon).", "the molecule H₂O in each method, with its modes, in our DFT code (3 atoms): 270 s on 8 vCPUs (AMD EPYC).", "rough r²SCAN relaxations of a search, in our DFT code (168 atoms): 31 s on 8 vCPUs (AMD EPYC).", "single points in HSE06, DD-PBE0, HISS, with the search for lower states, in our DFT code (168 atoms): 52 s on one H200.", "HSE06 relaxation and single point, in our DFT code (168 atoms): 25 s on one H200.", "single points in r²SCAN, HSE06, DD-PBE0, HISS, with the search for lower states, in our DFT code (168 atoms): 128 s on one H200.", "single points in HSE06, with the search for lower states, in our DFT code (168 atoms): 43 s on one H200."]}